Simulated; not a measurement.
{"formula": "Mn2Fe2NiIrAl2", "space_group": "P-4m2", "property": "relaxed structure and formation energy", "method": {"name": "r²SCAN", "program": "dft", "known_error": "On magnetic metals in our tests, it missed measured formation enthalpies by 0.08 eV per atom and volumes by 2% on average. Its competing phases and elements may have used any of our builds. Put on one zero, their energies agreed within 0.13 meV per atom in nine of ten, but about one magnetic run in fifty ended in another state."}, "notes": ["A learned potential took the relaxation's first steps, and DFT finished it. No distortion of lower symmetry was looked for, except any that an order of spins or orbitals brings, so the crystal may be unstable against one.", "The values with spin–orbit coupling rest on a further run, with no atom moved and the spins started along c. All the others leave it out.", "The hull is built from a list of measured and predicted phases of these elements, in the same method. Most of those were relaxed by a learned potential and then loosely by DFT, which in a few left the potential's cell as it was.", "In our tests the cohesive energies of 22 transition metals missed by 0.4 eV per atom on average, and a compound carries its elements' errors in proportion.", "The states at the Fermi level are averaged over about 0.1 eV.", "A label such as Fe1 counts that element's sites, in the structure's order.", "Our list of phases has no other structure of this formula, so none was compared.", "r²SCAN puts the magnetic metals Cr, Fe and Co too low in energy beside many of their compounds, so one that has been made can seem unstable, most of all where that element is among its competing phases. In our tests, the formation energies of CoSb, Co₂P, Zr₂Co, HfCo₂, FeGe, FeSi and Cr₃Si lay about 0.1 to 0.2 eV per atom above measured ones, but those of Pt's alloys with Cr or Fe (CrPt₃, FePt, FePt₃ and Fe₃Pt) lay about as far below.", "r²SCAN can give a metal moments that are too large, or that the real one lacks, and can choose the wrong order."], "caution": "Some of these results are doubtful; see the notes after them.", "structure": {"cell": {"a": 4.066, "c": 6.069}, "sites": [["Mn", "2g", 0, 0.5, 0.2336], ["Fe", "1a", 0, 0, 0], ["Fe", "1c", 0.5, 0.5, 0.5], ["Ni", "1b", 0.5, 0.5, 0], ["Ir", "1d", 0, 0, 0.5], ["Al", "2g", 0, 0.5, 0.7671]], "relaxed_in": "r²SCAN", "before_relaxation": {"source": "a calculated one from the Open Quantum Materials Database", "space_group": "P-4m2", "cell": {"a": 4.103, "c": 5.78}, "sites": [["Mn", "2g", 0, 0.5, 0.242], ["Fe", "1a", 0, 0, 0], ["Fe", "1c", 0.5, 0.5, 0.5], ["Ni", "1b", 0.5, 0.5, 0], ["Ir", "1d", 0, 0, 0.5], ["Al", "2g", 0, 0.5, 0.7566]]}}, "values": {"formation_energy_eV_per_atom": -0.357, "energy_above_hull_meV_per_atom": 95, "cohesive_energy_eV_per_atom": 4.7, "band_gap_eV": 0.0, "states_at_fermi_level_per_eV_per_atom": 0.6, "unenhanced_sommerfeld_coefficient_mJ_per_K2_per_mol_of_atoms": 1.42, "density_g_per_cm3": 8.71, "volume_Å3_per_atom": 12.54, "magnetic_order": "antiferromagnetic", "kind_of_order_is_decided_in_this_method": true, "net_moment_μB_per_formula_unit": 0.0, "formation_energy_with_spin_orbit_eV_per_atom": -0.355, "band_gap_with_spin_orbit_eV": 0.0, "states_at_fermi_level_with_spin_orbit_per_eV_per_atom": 0.61, "dimensions_of_bonding": 3, "is_polar": false, "nearest_neighbours_Å": {"Fe–Al": 2.48, "Mn–Fe": 2.48, "Ni–Al": 2.48, "Mn–Ir": 2.6}, "neighbours": {"Mn": "4 Fe (2 at 2.48 and 2 at 2.60 Å), 2 Ni at 2.48 Å, 2 Ir at 2.60 Å and 5 Al (1 at 2.83 and 4 at 2.88 Å)", "Fe1": "4 Al at 2.48 Å, 4 Mn at 2.48 Å and 4 Ni at 2.88 Å", "Fe2": "4 Mn at 2.60 Å, 4 Al at 2.60 Å and 4 Ir at 2.88 Å", "Ni": "4 Al at 2.48 Å, 4 Mn at 2.48 Å and 4 Fe at 2.88 Å", "Ir": "4 Mn at 2.60 Å, 4 Al at 2.60 Å and 4 Fe at 2.88 Å", "Al": "4 Fe (2 at 2.48 and 2 at 2.60 Å), 2 Ni at 2.48 Å, 2 Ir at 2.60 Å and 5 Mn (1 at 2.83 and 4 at 2.88 Å)"}, "lowest_mixture_of_other_formulas": [{"formula": "MnIr2Al4", "space_group": "R-3m", "share_of_atoms": 0.263, "formation_energy_eV_per_atom": -0.848, "structure_is_from": "Alexandria"}, {"formula": "Ni2MnAl", "space_group": "I4/mmm", "share_of_atoms": 0.25, "formation_energy_eV_per_atom": -0.505, "structure_is_by_analogy": true}, {"formula": "Fe5Al", "space_group": "C2/m", "share_of_atoms": 0.225, "formation_energy_eV_per_atom": -0.138, "structure_is_by_analogy": true}, {"formula": "Mn3Ir", "space_group": "Pm-3m", "share_of_atoms": 0.2, "formation_energy_eV_per_atom": -0.363, "structure_is_by_analogy": true}, {"formula": "Fe", "share_of_atoms": 0.062}], "energy_above_that_mixture_meV_per_atom": 95}, "notes_on_the_results": {"notes": ["The formation energy is relative to antiferromagnetic δ-Mn (lower in r²SCAN than its usual form), ferromagnetic bcc Fe, ferromagnetic fcc Ni, fcc Ir and fcc Al.", "In its magnetic order, a distortion strains the crystal by up to 0.4% and shifts atoms by up to 0.03 Å, which is averaged out in the structure that is given."]}, "run_times": {"relaxation_and_ground_state": ["The learned potential PET-OMat, first guess at the structure, which DFT may not use (8 atoms): 12 s on 4 vCPUs (AMD EPYC).", "r²SCAN single point, 14 runs (8 atoms, spin-polarised): from 14 s (96 k-points) to 46 s (864 k-points) on 4 vCPUs (AMD EPYC), summing to 6.4 min.", "r²SCAN single point, 12 runs (spin-polarised): from 15 s (16 atoms, 256 k-points, light settings) to 43 s (16 atoms, 245 k-points, light settings) on 16 vCPUs (AMD EPYC), summing to 4.8 min.", "r²SCAN relaxation, 2 runs (8 atoms, spin-polarised): 1.8 min (392 k-points, 7 steps) and 6.8 min (360 k-points, 10 steps) on 16 vCPUs (AMD EPYC).", "r²SCAN single point, 12 runs (8 atoms, spin-polarised): from 56 s (500 k-points, light settings) to 2.7 min (864 k-points) on 4 vCPUs (AMD EPYC), summing to 17 min.", "r²SCAN relaxation, 9 runs (spin-polarised): from 13 s (8 atoms, 392 k-points, 2 steps) to 40 s (8 atoms, 392 k-points, 13 steps) on 16 vCPUs (AMD EPYC), summing to 3.7 min.", "r²SCAN relaxation, with its SCF unconverged (8 atoms, 360 k-points, spin-polarised, 3 steps): 2.5 min on 16 vCPUs (AMD EPYC).", "r²SCAN single point with band energies (16 atoms, 432 k-points, bands at 226 k-points, spin-polarised): 77 s on 16 vCPUs (AMD EPYC).", "r²SCAN single point with density of states (16 atoms, 96 k-points, 768-point k-mesh for the density of states, spin-polarised): 30 s on 16 vCPUs (AMD EPYC).", "r²SCAN+SOC single point with density of states (16 atoms, 96 k-points, 768-point k-mesh for the density of states): 68 s on 16 vCPUs (AMD EPYC).", "Together these used 7.6 vCPU-hours."]}}